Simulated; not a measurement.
{"formula": "MnCu4In", "space_group": "P6_3mc", "property": "electric field gradients and quadrupole couplings", "method": {"name": "r²SCAN", "program": "dft", "known_error": "In our tests on 74 crystals, none a known magnet or with a U, 83 quadrupole couplings lay typically 10% from the measured ones, but small ones can be far off, and in four salts with nearly degenerate d orbitals Fe's Mössbauer splittings were mostly 1.6 to 3 times too large."}, "notes": ["The gradients are for atoms at rest. Vzz is the tensor's principal value of largest size. A coupling is the size of eQVzz/h, for the isotope's tabulated quadrupole moment Q (Stone, IAEA, INDC(NDS)-0833, 2021). A site's number counts its element's sites in the structure's order.", "Spin–orbit coupling is left out, which can move the gradients at and beside In. In our tests it moved some heavy elements' by next to nothing, and Bi's in Bi₂Se₃ by over half.", "The gradients are those of the magnetic state, whose order, uneven filling of the orbitals or slight distortion can give a site a gradient or an asymmetry that the structure's symmetry forbids. Where it makes a site's atoms differ, the largest is given. An NQR line leaves out the hyperfine field of that order, which would split it.", "The remaining notes are on the crystal's structure and ground state.", "r²SCAN can give a metal moments that are too large, or that the real one lacks, and can choose the wrong order."], "caution": "Some of these results are doubtful; see the notes after them.", "structure": {"cell": {"a": 4.91, "c": 7.886}, "sites": [["Mn", "2b", "1/3", "2/3", 0], ["Cu", "2a", 0, 0, 0.0642], ["Cu", "6c", 0.1694, 0.8306, 0.3143], ["In", "2b", "1/3", "2/3", 0.6263]], "relaxed_in": "r²SCAN", "starting_structure": "a calculated one from the Materials Project"}, "values": {"sites": {"Mn": {"Vzz_1e21_V_per_m2": -1.04, "asymmetry": 0.0, "isotope": "55Mn", "quadrupole_coupling_size_MHz": 8.33, "highest_NQR_line_MHz": 2.5}, "Cu1": {"Vzz_1e21_V_per_m2": -5.32, "asymmetry": 0.0, "Vzz_axis": "along c", "isotope": "63Cu", "quadrupole_coupling_size_MHz": 28.3, "highest_NQR_line_MHz": 14.2}, "Cu2": {"Vzz_1e21_V_per_m2": -5.2, "asymmetry": 0.09, "Vzz_axis": "at 30° to its shortest bond (to Cu)", "isotope": "63Cu", "quadrupole_coupling_size_MHz": 27.6, "highest_NQR_line_MHz": 13.8}, "In": {"Vzz_1e21_V_per_m2": -2.74, "asymmetry": 0.0, "isotope": "115In", "quadrupole_coupling_size_MHz": 51.1, "highest_NQR_line_MHz": 8.51}}}, "ground_state": {"method": "r²SCAN", "program": "dft", "energy_above_hull_meV_per_atom": 0, "magnetic_order": "ferromagnetic"}, "notes_on_the_results": {"notes": ["By Löwdin's projections, Cu1's d orbitals hold 9.78 electrons, and dxy + dx²−y² − (dxz + dyz)/2 − dz² is 0.00, with z along the axis of Vzz; Cu2's d orbitals hold 9.77 electrons, and dxy + dx²−y² − (dxz + dyz)/2 − dz² is 0.00, with z along the axis of Vzz. These counts move charge from anions to cations, so they compare only between sites with like neighbours, and to about 0.03 electron. A positive imbalance makes Vzz more positive, but uneven p orbitals, which aren't counted, often outweigh it.", "At Mn and In, a coarser mesh of k-points may change the gradient by up to a quarter, or by 0.04 × 10²¹ V/m² where it is small."]}, "run_times": {"this_property": ["r²SCAN single point with electric field gradients, 2 runs (12 atoms, spin-polarised): 43 s (700 k-points) and 65 s (1,352 k-points) on 16 vCPUs (AMD EPYC).", "r²SCAN single point (12 atoms, 700 k-points, spin-polarised): 46 s on 16 vCPUs (AMD EPYC).", "Together these used 41 vCPU-minutes."]}}